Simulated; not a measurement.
{"formula": "CuScS2", "space_group": "Pnma", "property": "Bader charges", "method": {"name": "r²SCAN, with Bader's analysis of the density", "program": "our DFT code", "known_error": "In our tests on over 100 crystals, our DFT code's and VASP's mean charges of an element differed by 0.01 e in the median, and by about 0.3 e at most, in perchlorates, where our DFT code's match a calculation with all the electrons."}, "notes": ["A Bader charge is not an oxidation state: in a salt it's usually smaller, and in an alloy it also counts how the atoms share the space.", "Our own script averages the atoms' charges, and gives any maximum of the density on a bond between two like atoms of a non-metal or metalloid to those atoms.", "The remaining notes are on the crystal's structure and ground state.", "r²SCAN puts Cu's and Ag's filled d levels too high, so such a compound's gap is typically 0.6 to 1.1 eV too narrow, and can close."], "caution": "The crystal's structure or ground state is in some doubt; see the notes after the results.", "structure": {"cell": {"a": 12.73, "b": 3.758, "c": 6.075}, "sites": [["Cu", "4c", 0.0506, 0.25, 0.1165], ["Sc", "4c", 0.3668, 0.25, -0.0073], ["S", "4c", 0.0413, 0.25, 0.7354], ["S", "4c", 0.212, 0.25, 0.271]], "relaxed_in": "r²SCAN", "starting_structure": "a guess, made by putting other elements into another crystal's structure, and relaxing or resizing it with learned potentials"}, "values": {"mean_charges_e": {"Cu": 0.51, "Sc": 1.85, "S": -1.18}, "mean_basin_volumes_Å3": {"Cu": 12.8, "Sc": 10.2, "S": 24.9}}, "ground_state": {"method": "r²SCAN", "program": "our DFT code", "energy_above_hull_meV_per_atom": 12, "magnetic_order": "none"}, "notes_on_the_results": {"notes": ["The remaining notes are on the crystal's structure and ground state.", "The crystal lies 12 meV per atom above another structure of this formula, a measured one (COD 1527295) in space group P3m1."]}, "run_times": {"this_property": ["Our DFT code, r²SCAN single point with Bader charges (16 atoms, 120 k-points): 35 s on 4 vCPUs (AMD EPYC)."]}}